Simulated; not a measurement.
{"material": "amorphous Nb₀.₇Si₀.₃O₂.₃₅ on SiGe", "family": "amorphous insulators on silicon, germanium and other cubic channels", "design": {"channel": "SiGe", "host": "Nb", "guest": "Si", "share": 0.3, "nitrogen": 0}, "what": "one periodic stack of amorphous Nb₀.₇Si₀.₃O₂.₃₅ and SiGe(001), with two interfaces", "formula": "Nb26Ge44O103Si55", "method": "A stack is periodic, with two abrupt interfaces on SiGe(001), and has no native oxide, interlayer, hydrogen or fixed charge. The insulator has just enough extra anions to take the electrons of the faces' cut bonds. The channel is an unstrained, ordered cell of eight atoms, and not a random alloy. The insulator was melted and quenched between the faces by the learned potential PET-MAD, with every mass set to 25 u, under restraints that keep the channel whole, its back bonds free of anions, the anions apart and the film unpolarised. Then r²SCAN relaxed it for up to about eight steps at one k-point, with the channel's inner planes held, and lined up the two sides by the potentials at their atoms. The insulator's edges are medians over 6 cells of the glass alone, which PET-MAD quenched and r²SCAN relaxed. They are from PBE0 with 1/ε∞ of exact exchange, in one snapshot of PET-MAD's zero-point and 300 K vibrations. The channel's edges are HSE06's at r²SCAN's lattice, with the valence edge raised as spin–orbit coupling raises r²SCAN's. The code is our DFT code, but for the channel's lattice and spin–orbit shift and the glass's ε∞, which are VASP's.", "check_against_measurements": {"summary": "This method failed its check, against internal photoemission from one group on 12 channels and photoemission from seven groups on silicon. Between channels, a change in the insulator's conduction edge over the channel's valence edge was 0.68 eV off (root mean square), where 0.5 was allowed and predicting no change gives 0.70. A change of insulator was 0.69 eV off for electrons, against 0.64, and 0.87 for holes, against 0.92. Without silica, both were about twice as far off as predicting no change. Against internal photoemission, the conduction edges of insulators other than silica lay 0.5 eV too low on silicon, on average, and 0.5 eV too high on germanium. Barriers for holes were 0.7 eV too high on average, and Al₂O₃'s and HfO₂'s on silicon 0.9 to 2.3 eV too high. Nine of the alloy channels weren't compared, SiGe among them. The channel's gap, which the barrier for electrons subtracts, is unchecked, as are the density, the permittivity and the bonds.", "properties": {}}, "caveats": ["The potential feels no long-range field, and it sets where the ions near the interface end up, and so the interface's dipole. Melting eight pairs again in r²SCAN moved their mean barriers by up to 0.7 eV, and the standard errors leave that out.", "A stack has a gap if r²SCAN gives it over 0.3 eV at its one k-point. The others are averaged in, and the mean is unsound if they are the majority.", "By our own rule, a cell is partly crystallised if its cations' strongest Bragg peak is over half a perfect crystal's. Glassy ones have 0.15 to 0.4 of it, and some lie between.", "The hybrid's gaps of these glasses can miss those of real films by about 2 eV either way. Silica's is 9.9 eV against a measured 8.9 (Afanas'ev and Stesmans, 2000)."], "this_stack": {"electron_barrier_ev": 0.788, "hole_barrier_ev": 4.047, "r2scan_gap_at_one_k_point_ev": 0.449}, "mean_of_all_stacks": {"electron_barrier_ev": 0.455, "hole_barrier_ev": 4.378, "percent_with_a_gap": 60.0}, "partly_crystallised": false, "strongest_bragg_peak_of_the_cations": 0.207, "mean_atom_of_the_channel_faces": {"bonds_to_insulator_anions": 2.0, "bonds_to_insulator_cations": 0.062, "bonds_along_the_face": 0.0, "share_with_under_four_bonds": 0.062}, "largest_force_left_ev_angstrom": 0.12, "quench_ps": 13.8, "structure_from_learned_potential": {"lattice_angstrom": [[11.106, 0.0, 0.0], [0.0, 11.106, 0.0], [0.0, 0.0, 34.753]], "sites_fractional": [["Si", 0.0292, 0.0319, 0.406], ["Ge", 0.2375, 0.2307, 0.3904], ["Si", 0.0024, 0.4954, 0.3928], ["Ge", 0.2089, 0.7079, 0.3985], ["Si", 0.5202, 0.0033, 0.4056], ["Ge", 0.796, 0.2972, 0.4022], ["Si", 0.5227, 0.5245, 0.406], ["Ge", 0.7418, 0.722, 0.3964], ["Si", 0.1226, 0.3729, 0.3542], ["Ge", 0.3854, 0.1057, 0.3598], ["Si", 0.1112, 0.875, 0.3639], ["Ge", 0.3806, 0.6186, 0.3621], ["Si", 0.6234, 0.3794, 0.3643], ["Ge", 0.887, 0.1313, 0.3636], ["Si", 0.6254, 0.8759, 0.3621], ["Ge", 0.88, 0.6183, 0.3542], ["Si", 0.0002, 0.2469, 0.3181], ["Ge", 0.244, 0.9919, 0.3211], ["Si", 0.0025, 0.7534, 0.3195], ["Ge", 0.252, 0.5023, 0.3189], ["Si", 0.5056, 0.2475, 0.3225], ["Ge", 0.7508, 0.0048, 0.3226], ["Si", 0.5015, 0.7513, 0.3215], ["Ge", 0.7407, 0.4957, 0.319], ["Si", 0.1223, 0.125, 0.2796], ["Ge", 0.3778, 0.375, 0.2796], ["Si", 0.1223, 0.625, 0.2796], ["Ge", 0.3778, 0.875, 0.2796], ["Si", 0.6223, 0.125, 0.2796], ["Ge", 0.8778, 0.375, 0.2796], ["Si", 0.6223, 0.625, 0.2796], ["Ge", 0.8778, 0.875, 0.2796], ["Si", 0.0027, 0.0, 0.2397], ["Ge", 0.2472, 0.25, 0.2397], ["Si", 0.0027, 0.5, 0.2397], ["Ge", 0.2472, 0.75, 0.2397], ["Si", 0.5027, 0.0, 0.2397], ["Ge", 0.7472, 0.25, 0.2397], ["Si", 0.5027, 0.5, 0.2397], ["Ge", 0.7472, 0.75, 0.2397], ["Si", 0.1223, 0.375, 0.1997], ["Ge", 0.3778, 0.125, 0.1997], ["Si", 0.1223, 0.875, 0.1997], ["Ge", 0.3778, 0.625, 0.1997], ["Si", 0.6223, 0.375, 0.1997], ["Ge", 0.8778, 0.125, 0.1997], ["Si", 0.6223, 0.875, 0.1997], ["Ge", 0.8778, 0.625, 0.1997], ["Si", 0.0027, 0.25, 0.1598], ["Ge", 0.2472, 0.0, 0.1598], ["Si", 0.0027, 0.75, 0.1598], ["Ge", 0.2472, 0.5, 0.1598], ["Si", 0.5027, 0.25, 0.1598], ["Ge", 0.7472, 0.0, 0.1598], ["Si", 0.5027, 0.75, 0.1598], ["Ge", 0.7472, 0.5, 0.1598], ["Si", 0.1223, 0.125, 0.1198], ["Ge", 0.3778, 0.375, 0.1198], ["Si", 0.1223, 0.625, 0.1198], ["Ge", 0.3778, 0.875, 0.1198], ["Si", 0.6223, 0.125, 0.1198], ["Ge", 0.8778, 0.375, 0.1198], ["Si", 0.6223, 0.625, 0.1198], ["Ge", 0.8778, 0.875, 0.1198], ["Si", 0.0017, 0.0023, 0.0799], ["Ge", 0.2451, 0.253, 0.0769], ["Si", 0.0024, 0.502, 0.0785], ["Ge", 0.2462, 0.7465, 0.0821], ["Si", 0.4993, 0.0063, 0.0817], ["Ge", 0.741, 0.2546, 0.0791], ["Si", 0.5017, 0.5012, 0.0797], ["Ge", 0.7459, 0.7501, 0.0792], ["Si", 0.1164, 0.3785, 0.0359], ["Ge", 0.388, 0.1328, 0.0388], ["Si", 0.1206, 0.869, 0.0435], ["Ge", 0.3626, 0.6151, 0.0421], ["Si", 0.5962, 0.3618, 0.0384], ["Ge", 0.877, 0.1277, 0.0409], ["Si", 0.6089, 0.8744, 0.0436], ["Ge", 0.8775, 0.6291, 0.0378], ["Si", 0.9663, 0.2754, 0.9999], ["Ge", 0.2778, 0.9686, 0.0085], ["Si", 0.0202, 0.7415, 0.9997], ["Ge", 0.2214, 0.5213, 0.9907], ["Si", 0.5044, 0.1962, 0.9826], ["Ge", 0.7214, 0.0169, 0.0056], ["Si", 0.4717, 0.7587, 0.0065], ["Ge", 0.7505, 0.4754, 0.0041], ["O", 0.0701, 0.948, 0.913], ["O", 0.04, 0.7528, 0.7542], ["Nb", 0.5162, 0.3927, 0.6853], ["Nb", 0.7095, 0.221, 0.8619], ["O", 0.8716, 0.1674, 0.6846], ["Nb", 0.6951, 0.9214, 0.9084], ["Si", 0.4933, 0.173, 0.6273], ["O", 0.0486, 0.147, 0.6219], ["O", 0.7424, 0.0845, 0.8932], ["O", 0.8106, 0.92, 0.7791], ["O", 0.5979, 0.8525, 0.5132], ["Si", 0.1977, 0.4017, 0.7077], ["O", 0.5655, 0.9046, 0.7827], ["Nb", 0.698, 0.1665, 0.6953], ["O", 0.3918, 0.4382, 0.5237], ["O", 0.6405, 0.0706, 0.4874], ["Nb", 0.6981, 0.0512, 0.7745], ["Si", 0.5386, 0.9652, 0.4914], ["O", 0.0163, 0.2083, 0.9615], ["O", 0.4212, 0.8003, 0.8485], ["O", 0.0528, 0.71, 0.9031], ["O", 0.5352, 0.5444, 0.6608], ["O", 0.6629, 0.7512, 0.9159], ["O", 0.6819, 0.888, 0.8472], ["O", 0.6099, 0.7286, 0.5829], ["O", 0.025, 0.0629, 0.5203], ["O", 0.4418, 0.1083, 0.9487], ["O", 0.1373, 0.1261, 0.4134], ["O", 0.4669, 0.4652, 0.7354], ["O", 0.639, 0.1477, 0.9912], ["Si", 0.6038, 0.6375, 0.9356], ["Nb", 0.4983, 0.6618, 0.6204], ["Si", 0.6325, 0.1838, 0.4581], ["O", 0.6567, 0.0179, 0.7207], ["O", 0.759, 0.2509, 0.4497], ["O", 0.2797, 0.5984, 0.8851], ["O", 0.5967, 0.1032, 0.8181], ["O", 0.0825, 0.4686, 0.8558], ["Nb", 0.5023, 0.9621, 0.8402], ["Si", 0.3716, 0.5227, 0.9143], ["O", 0.2631, 0.6424, 0.5254], ["O", 0.7509, 0.3446, 0.8243], ["O", 0.4677, 0.1495, 0.5829], ["O", 0.5333, 0.9581, 0.8947], ["O", 0.5575, 0.6799, 0.9776], ["O", 0.4882, 0.3144, 0.9552], ["O", 0.0006, 0.2705, 0.8085], ["Nb", 0.3133, 0.6832, 0.8345], ["O", 0.0452, 0.8206, 0.4929], ["O", 0.4253, 0.0099, 0.5156], ["O", 0.0052, 0.16, 0.8834], ["O", 0.4612, 0.7148, 0.729], ["O", 0.9834, 0.9397, 0.8342], ["Nb", 0.1168, 0.3918, 0.802], ["O", 0.1529, 0.4542, 0.942], ["O", 0.8633, 0.8537, 0.8924], ["O", 0.3116, 0.2156, 0.4982], ["O", 0.4592, 0.4888, 0.4449], ["Nb", 0.4235, 0.8638, 0.7555], ["Si", 0.7892, 0.471, 0.9077], ["O", 0.2149, 0.4717, 0.4737], ["O", 0.5546, 0.2523, 0.8776], ["O", 0.9574, 0.8113, 0.9635], ["O", 0.2435, 0.5397, 0.7138], ["O", 0.3855, 0.108, 0.6524], ["O", 0.4126, 0.5759, 0.8055], ["O", 0.3159, 0.3251, 0.6943], ["Si", 0.9831, 0.9561, 0.4929], ["O", 0.8208, 0.7433, 0.441], ["O", 0.0874, 0.3651, 0.6779], ["O", 0.4257, 0.7777, 0.6425], ["O", 0.7502, 0.679, 0.5232], ["O", 0.1596, 0.1304, 0.6972], ["Si", 0.6159, 0.7269, 0.5356], ["Si", 0.9864, 0.8307, 0.9175], ["O", 0.7357, 0.9487, 0.9595], ["O", 0.7718, 0.3288, 0.9012], ["O", 0.8614, 0.3703, 0.9878], ["Nb", 0.0514, 0.6665, 0.7944], ["O", 0.3066, 0.7592, 0.7776], ["O", 0.6294, 0.6217, 0.4137], ["O", 0.1454, 0.0803, 0.8121], ["O", 0.1474, 0.3568, 0.7495], ["O", 0.2248, 0.0248, 0.5639], ["O", 0.3355, 0.1762, 0.7611], ["Nb", 0.877, 0.735, 0.491], ["O", 0.9248, 0.5022, 0.9201], ["O", 0.8502, 0.9017, 0.5045], ["O", 0.8889, 0.6961, 0.8222], ["O", 0.7556, 0.5452, 0.8694], ["O", 0.2476, 0.3051, 0.8231], ["O", 0.2119, 0.252, 0.5621], ["O", 0.9612, 0.5051, 0.7899], ["Nb", 0.1618, 0.6206, 0.482], ["O", 0.9612, 0.2837, 0.5595], ["O", 0.4842, 0.3166, 0.637], ["Nb", 0.0821, 0.5404, 0.9035], ["O", 0.5314, 0.276, 0.4723], ["O", 0.362, 0.3863, 0.899], ["Nb", 0.842, 0.8569, 0.8285], ["O", 0.3783, 0.8564, 0.9875], ["Nb", 0.3743, 0.3525, 0.4751], ["O", 0.625, 0.1327, 0.6458], ["O", 0.3472, 0.5485, 0.9594], ["Nb", 0.1114, 0.1068, 0.93], ["O", 0.507, 0.6406, 0.5221], ["Nb", 0.9874, 0.1181, 0.8338], ["Nb", 0.4133, 0.2262, 0.9088], ["O", 0.194, 0.5554, 0.7898], ["Nb", 0.0664, 0.1716, 0.5636], ["O", 0.5056, 0.577, 0.9078], ["Nb", 0.2978, 0.1404, 0.8109], ["O", 0.1962, 0.0384, 0.9705], ["O", 0.1533, 0.7428, 0.833], ["O", 0.3688, 0.9741, 0.7201], ["O", 0.8187, 0.1115, 0.8231], ["O", 0.7403, 0.1952, 0.7523], ["Si", 0.3875, 0.5743, 0.5386], ["O", 0.3943, 0.1039, 0.8581], ["O", 0.3679, 0.9747, 0.8015], ["O", 0.5984, 0.1243, 0.4155], ["O", 0.6913, 0.5676, 0.7854], ["O", 0.5069, 0.2088, 0.7089], ["O", 0.24, 0.1845, 0.9085], ["O", 0.9907, 0.6047, 0.4928], ["Nb", 0.3482, 0.1434, 0.7041], ["Nb", 0.336, 0.1233, 0.5467], ["O", 0.1204, 0.6481, 0.9837], ["O", 0.4949, 0.9352, 0.4464], ["O", 0.3139, 0.3082, 0.4259], ["Nb", 0.7968, 0.508, 0.8153], ["O", 0.3923, 0.5855, 0.5857], ["O", 0.244, 0.7286, 0.4475], ["O", 0.0891, 0.5945, 0.4155], ["O", 0.9093, 0.4087, 0.4163], ["O", 0.976, 0.9973, 0.4474], ["Nb", 0.0358, 0.2014, 0.6705], ["O", 0.6746, 0.3453, 0.6911], ["O", 0.7069, 0.5278, 0.9452], ["Nb", 0.367, 0.5888, 0.7512]]}, "structure_after_r2scan": {"lattice_angstrom": [[11.106, 0.0, 0.0], [0.0, 11.106, 0.0], [0.0, 0.0, 34.753]], "sites_fractional": [["Si", 0.0303, 0.0275, 0.4033], ["Ge", 0.2364, 0.2286, 0.39], ["Si", 0.0028, 0.4958, 0.3914], ["Ge", 0.2111, 0.7077, 0.3971], ["Si", 0.5218, 0.0055, 0.4037], ["Ge", 0.7986, 0.2972, 0.4012], ["Si", 0.5213, 0.5241, 0.403], ["Ge", 0.741, 0.7204, 0.3947], ["Si", 0.124, 0.371, 0.3542], ["Ge", 0.3845, 0.1069, 0.3594], ["Si", 0.1132, 0.8717, 0.3629], ["Ge", 0.3789, 0.6193, 0.3608], ["Si", 0.625, 0.3772, 0.3644], ["Ge", 0.8872, 0.1315, 0.3631], ["Si", 0.6271, 0.8754, 0.3618], ["Ge", 0.8794, 0.6186, 0.3532], ["Si", 0.0006, 0.2469, 0.3177], ["Ge", 0.2441, 0.9914, 0.3203], ["Si", 0.0019, 0.7529, 0.3185], ["Ge", 0.2512, 0.5009, 0.3183], ["Si", 0.5061, 0.2476, 0.3219], ["Ge", 0.7516, 0.0047, 0.3219], ["Si", 0.5011, 0.7518, 0.3209], ["Ge", 0.7398, 0.4939, 0.3184], ["Si", 0.1223, 0.125, 0.2796], ["Ge", 0.3778, 0.375, 0.2796], ["Si", 0.1223, 0.625, 0.2796], ["Ge", 0.3778, 0.875, 0.2796], ["Si", 0.6223, 0.125, 0.2796], ["Ge", 0.8778, 0.375, 0.2796], ["Si", 0.6223, 0.625, 0.2796], ["Ge", 0.8778, 0.875, 0.2796], ["Si", 0.0027, 0.0, 0.2397], ["Ge", 0.2472, 0.25, 0.2397], ["Si", 0.0027, 0.5, 0.2397], ["Ge", 0.2472, 0.75, 0.2397], ["Si", 0.5027, 0.0, 0.2397], ["Ge", 0.7472, 0.25, 0.2397], ["Si", 0.5027, 0.5, 0.2397], ["Ge", 0.7472, 0.75, 0.2397], ["Si", 0.1223, 0.375, 0.1997], ["Ge", 0.3778, 0.125, 0.1997], ["Si", 0.1223, 0.875, 0.1997], ["Ge", 0.3778, 0.625, 0.1997], ["Si", 0.6223, 0.375, 0.1997], ["Ge", 0.8778, 0.125, 0.1997], ["Si", 0.6223, 0.875, 0.1997], ["Ge", 0.8778, 0.625, 0.1997], ["Si", 0.0027, 0.25, 0.1598], ["Ge", 0.2472, 0.0, 0.1598], ["Si", 0.0027, 0.75, 0.1598], ["Ge", 0.2472, 0.5, 0.1598], ["Si", 0.5027, 0.25, 0.1598], ["Ge", 0.7472, 0.0, 0.1598], ["Si", 0.5027, 0.75, 0.1598], ["Ge", 0.7472, 0.5, 0.1598], ["Si", 0.1223, 0.125, 0.1198], ["Ge", 0.3778, 0.375, 0.1198], ["Si", 0.1223, 0.625, 0.1198], ["Ge", 0.3778, 0.875, 0.1198], ["Si", 0.6223, 0.125, 0.1198], ["Ge", 0.8778, 0.375, 0.1198], ["Si", 0.6223, 0.625, 0.1198], ["Ge", 0.8778, 0.875, 0.1198], ["Si", 0.0021, 0.0003, 0.0796], ["Ge", 0.2467, 0.2515, 0.0769], ["Si", 0.0036, 0.5007, 0.0786], ["Ge", 0.2447, 0.7488, 0.0823], ["Si", 0.5007, 0.0046, 0.0809], ["Ge", 0.7442, 0.2515, 0.0789], ["Si", 0.5039, 0.4995, 0.0805], ["Ge", 0.7461, 0.7506, 0.0794], ["Si", 0.1202, 0.3774, 0.0351], ["Ge", 0.3852, 0.1276, 0.0377], ["Si", 0.1167, 0.8654, 0.0417], ["Ge", 0.3739, 0.6247, 0.0436], ["Si", 0.591, 0.3554, 0.0388], ["Ge", 0.8796, 0.125, 0.0391], ["Si", 0.6128, 0.8748, 0.0419], ["Ge", 0.8763, 0.6281, 0.0382], ["Si", 0.9694, 0.275, 0.9993], ["Ge", 0.2742, 0.9638, 0.0076], ["Si", 0.0193, 0.7319, 0.9991], ["Ge", 0.2349, 0.531, 0.9984], ["Si", 0.4984, 0.1858, 0.9817], ["Ge", 0.7216, 0.0178, 0.0037], ["Si", 0.4749, 0.7637, 0.0046], ["Ge", 0.7569, 0.461, 0.0139], ["O", 0.0547, 0.9525, 0.914], ["O", 0.0453, 0.7479, 0.7484], ["Nb", 0.5249, 0.3954, 0.6833], ["Nb", 0.713, 0.2213, 0.8601], ["O", 0.8826, 0.1685, 0.6824], ["Nb", 0.6976, 0.9196, 0.9059], ["Si", 0.5074, 0.1762, 0.6248], ["O", 0.0596, 0.1418, 0.62], ["O", 0.7506, 0.0812, 0.8893], ["O", 0.8183, 0.9188, 0.7778], ["O", 0.6068, 0.8538, 0.5094], ["Si", 0.2076, 0.4001, 0.7032], ["O", 0.5721, 0.8993, 0.7788], ["Nb", 0.7099, 0.1694, 0.6931], ["O", 0.3953, 0.4428, 0.5225], ["O", 0.6336, 0.0766, 0.4867], ["Nb", 0.7059, 0.049, 0.7718], ["Si", 0.5383, 0.9654, 0.4895], ["O", 0.0163, 0.2115, 0.9595], ["O", 0.4205, 0.8003, 0.8448], ["O", 0.0643, 0.7146, 0.9019], ["O", 0.5408, 0.5456, 0.6588], ["O", 0.6457, 0.757, 0.9124], ["O", 0.6845, 0.8844, 0.8439], ["O", 0.6102, 0.7331, 0.58], ["O", 0.0483, 0.0422, 0.5164], ["O", 0.4444, 0.0994, 0.9459], ["O", 0.1371, 0.1219, 0.4122], ["O", 0.4711, 0.4646, 0.7334], ["O", 0.6377, 0.146, 0.988], ["Si", 0.5929, 0.6384, 0.9322], ["Nb", 0.5034, 0.6652, 0.6182], ["Si", 0.6355, 0.1869, 0.4562], ["O", 0.6673, 0.0188, 0.7177], ["O", 0.7672, 0.2438, 0.4484], ["O", 0.2733, 0.591, 0.8803], ["O", 0.6, 0.0986, 0.814], ["O", 0.0714, 0.4769, 0.8455], ["Nb", 0.5053, 0.96, 0.8367], ["Si", 0.3587, 0.5179, 0.9125], ["O", 0.26, 0.6443, 0.5246], ["O", 0.7484, 0.3384, 0.8196], ["O", 0.4807, 0.1546, 0.5801], ["O", 0.5364, 0.9643, 0.8901], ["O", 0.5502, 0.6787, 0.9747], ["O", 0.4723, 0.3066, 0.9559], ["O", 0.0013, 0.266, 0.8023], ["Nb", 0.3134, 0.6804, 0.8313], ["O", 0.0532, 0.8043, 0.4873], ["O", 0.4242, 0.997, 0.5157], ["O", 0.0136, 0.1626, 0.8789], ["O", 0.465, 0.7128, 0.7252], ["O", 0.985, 0.9369, 0.8338], ["Nb", 0.1163, 0.3877, 0.7972], ["O", 0.1482, 0.4394, 0.9272], ["O", 0.8614, 0.8413, 0.8911], ["O", 0.3342, 0.2142, 0.4983], ["O", 0.454, 0.492, 0.4419], ["Nb", 0.4302, 0.8617, 0.7518], ["Si", 0.784, 0.4801, 0.9022], ["O", 0.2196, 0.4726, 0.4725], ["O", 0.5576, 0.2405, 0.8768], ["O", 0.9544, 0.7993, 0.9627], ["O", 0.2516, 0.5388, 0.7089], ["O", 0.4, 0.1094, 0.6495], ["O", 0.413, 0.5737, 0.8027], ["O", 0.3287, 0.3255, 0.6907], ["Si", 0.9945, 0.9405, 0.4891], ["O", 0.8219, 0.7358, 0.4397], ["O", 0.1014, 0.3635, 0.672], ["O", 0.4311, 0.7813, 0.6401], ["O", 0.7467, 0.6717, 0.5205], ["O", 0.1739, 0.1317, 0.694], ["Si", 0.6162, 0.7285, 0.5327], ["Si", 0.9856, 0.8248, 0.9173], ["O", 0.7359, 0.9494, 0.9566], ["O", 0.7727, 0.3346, 0.8966], ["O", 0.8609, 0.3677, 0.9885], ["Nb", 0.0531, 0.6594, 0.7883], ["O", 0.3122, 0.7568, 0.7738], ["O", 0.6281, 0.6206, 0.4115], ["O", 0.146, 0.0755, 0.806], ["O", 0.1545, 0.354, 0.7444], ["O", 0.2383, 0.0243, 0.567], ["O", 0.3449, 0.1752, 0.758], ["Nb", 0.8785, 0.7228, 0.4892], ["O", 0.9193, 0.512, 0.9147], ["O", 0.8628, 0.8901, 0.5036], ["O", 0.893, 0.693, 0.8168], ["O", 0.7565, 0.545, 0.8614], ["O", 0.2452, 0.3011, 0.819], ["O", 0.2097, 0.2458, 0.5562], ["O", 0.9613, 0.5016, 0.7806], ["Nb", 0.1624, 0.6208, 0.4803], ["O", 0.9556, 0.2512, 0.5565], ["O", 0.4972, 0.3192, 0.6348], ["Nb", 0.0774, 0.5394, 0.8962], ["O", 0.5407, 0.2887, 0.4674], ["O", 0.368, 0.3816, 0.8962], ["Nb", 0.8457, 0.8509, 0.8273], ["O", 0.3753, 0.8546, 0.9854], ["Nb", 0.3795, 0.3571, 0.4734], ["O", 0.6385, 0.1357, 0.6433], ["O", 0.3312, 0.5392, 0.9574], ["Nb", 0.1108, 0.107, 0.9292], ["O", 0.5016, 0.6499, 0.5195], ["Nb", 0.9913, 0.1153, 0.8303], ["Nb", 0.4131, 0.2213, 0.9077], ["O", 0.1983, 0.5525, 0.7839], ["Nb", 0.0739, 0.1528, 0.5603], ["O", 0.4877, 0.5836, 0.9058], ["Nb", 0.2988, 0.1369, 0.807], ["O", 0.1982, 0.0396, 0.9686], ["O", 0.1539, 0.7366, 0.8279], ["O", 0.3799, 0.9743, 0.7162], ["O", 0.823, 0.1123, 0.8201], ["O", 0.7497, 0.1939, 0.7501], ["Si", 0.3862, 0.5789, 0.5371], ["O", 0.3943, 0.1013, 0.853], ["O", 0.3723, 0.9724, 0.7966], ["O", 0.6012, 0.1251, 0.4139], ["O", 0.6961, 0.5591, 0.7789], ["O", 0.519, 0.2089, 0.7066], ["O", 0.2432, 0.1748, 0.9054], ["O", 0.9906, 0.5933, 0.4909], ["Nb", 0.3602, 0.1432, 0.7012], ["Nb", 0.3467, 0.1201, 0.5458], ["O", 0.12, 0.6379, 0.9837], ["O", 0.4936, 0.9384, 0.4447], ["O", 0.3108, 0.301, 0.427], ["Nb", 0.8005, 0.4989, 0.809], ["O", 0.3958, 0.5895, 0.5842], ["O", 0.2518, 0.723, 0.4459], ["O", 0.0905, 0.5953, 0.4137], ["O", 0.909, 0.4107, 0.4151], ["O", 0.9778, 0.9854, 0.4443], ["Nb", 0.0474, 0.2, 0.6676], ["O", 0.6842, 0.3466, 0.6889], ["O", 0.6965, 0.5336, 0.9363], ["Nb", 0.3693, 0.5884, 0.7481]]}, "definitions": "The barrier for holes is the channel's valence edge less the insulator's, and that for electrons is the insulator's conduction edge less the channel's. By our own rule, the glass's valence edge passes over one filled level for every 20 anions, which in oxides usually puts it 0.2 to 0.7 eV under the highest, and with nitrogen can put it further. Its conduction edge passes over up to as many empty levels that are spread over fewer than ten atoms.", "run_times": ["r²SCAN and HSE06 on the channel's crystal in our DFT code (8 atoms): 40 s on 16 vCPUs (AMD EPYC).", "melt, quench and vibrations of the glass with PET-MAD, 6 runs (104 atoms): 1,826 to 2,383 s each on 4 vCPUs (AMD EPYC, Intel Xeon).", "r²SCAN relaxation of the glass in our DFT code, 6 runs (104 atoms): 190 to 416 s each on 16 vCPUs (AMD EPYC).", "levels of the glass in our DFT code, once with HSE06 and twice with dielectric-dependent PBE0, 6 runs (104 atoms): 345 to 528 s each on 16 vCPUs (AMD EPYC).", "melt and quench of the insulator on the channel with PET-MAD, 10 runs (228 atoms): 919 to 1,543 s each on 16 vCPUs (AMD EPYC).", "r²SCAN relaxation of the stack in our DFT code, 10 runs (228 atoms): 334 to 1,679 s each on 16 vCPUs (AMD EPYC, Intel Xeon)."]}